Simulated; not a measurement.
{"formula": "Y2Mo4O15", "space_group": "P2_1/c", "property": "relaxed structure and ground state", "method": {"name": "rev-vdW-DF2", "program": "VASP 6.6.1", "in_general": "The crystal is relaxed with density functional theory in VASP, a plane-wave PAW code, using rev-vdW-DF2, a nonlocal van der Waals functional, with spin. DFT starts from a learned potential's guess (PET-MAD or PET-OMat) where that lies near the starting structure, and from the starting structure too where the guess goes far. A few collinear magnetic orders are tried wherever a moment survives, and the relaxation keeps the starting symmetry unless such an order lowers it. All this is at 0 K, for perfectly ordered crystals, without zero-point energy, spin–orbit coupling or a Hubbard U. VASP gives the energies, forces and stresses, and our own optimiser moves the atoms and the cell, with the stress corrected for the finite cutoff."}, "values": {"volume_Å3_per_atom": 15.93, "density_g_per_cm3": 3.98, "formation_energy_eV_per_atom": -2.549, "band_gap_eV": 3.3, "least_direct_gap_eV": 3.34, "magnetic_order": "none"}, "structure": {"cell": {"a": 6.81, "b": 9.64, "c": 10.575, "beta": 105.5}, "sites": [["Y", "4e", 0.2868, 0.0234, 0.723], ["Mo", "4e", 0.1197, 0.0963, 0.1561], ["Mo", "4e", 0.4184, 0.7441, 0.9891], ["O", "2a", 0, 0, 0], ["O", "4e", 0.0561, 0.0295, 0.295], ["O", "4e", 0.11, 0.2221, 0.6452], ["O", "4e", 0.2531, 0.634, 0.383], ["O", "4e", 0.2786, 0.6538, 0.082], ["O", "4e", 0.3789, 0.0572, 0.1817], ["O", "4e", 0.379, 0.1674, 0.9001], ["O", "4e", 0.4796, 0.1263, 0.6041]], "relaxed_in": "rev-vdW-DF2", "starting_structure": "a measured one from the Crystallography Open Database", "before_relaxation": {"space_group": "P2_1/c", "cell": {"a": 6.819, "b": 9.591, "c": 10.53, "beta": 105.59}, "sites": [["Y", "4e", 0.2874, 0.023, 0.7232], ["Mo", "4e", 0.1211, 0.0951, 0.1561], ["Mo", "4e", 0.4183, 0.7432, 0.9887], ["O", "2a", 0, 0, 0], ["O", "4e", 0.0547, 0.028, 0.2933], ["O", "4e", 0.1112, 0.2242, 0.6464], ["O", "4e", 0.2545, 0.6345, 0.3824], ["O", "4e", 0.2776, 0.6528, 0.0796], ["O", "4e", 0.3781, 0.0569, 0.1832], ["O", "4e", 0.3824, 0.1682, 0.8995], ["O", "4e", 0.4782, 0.127, 0.6028]]}}, "measured": ["Measured at an unlisted temperature: a = 6.819 Å, b = 9.591 Å, c = 10.530 Å and β = 105.59° (Laufer et al., New Journal of Chemistry, 2013; COD 7054112). The relaxed volume is 0.8% larger. In the measured cell, the relaxed fractional coordinates put every atom within 0.03 Å of its measured place."], "notes_on_the_results": {"notes": ["Relaxed Y₂Mo₄O₁₅: space group P2_1/c, 42 atoms in the primitive cell, 15.93 Å³ per atom, 3.98 g/cm³", "Neighbours: Y has 7 O at 2.26 to 2.36 Å. Mo1 has 5 O (4 at 1.75 to 1.88 and 1 at 2.49 Å). Mo2 has 4 O (1 at 1.76, 2 at 1.77 and 1 at 1.80 Å) [MoO₄ tetrahedron]. O1 has 2 Mo at 1.88 Å (180° apart). O2, O3, O5, O6, O7 and O8 have 1 Mo at 1.75 to 1.77 Å and 1 Y at 2.26 to 2.36 Å. O4 has 2 Mo at 1.80 and 2.49 Å and 1 Y at 2.33 Å. The shortest Y–Mo distance is 3.54 Å and Mo–Mo 3.76 Å.", "Formation energy: −2.549 eV per atom, from hcp Y (space group P6_3/mmc), bcc Mo (space group Im-3m) and O₂ molecules.", "Magnetism: no moments survive from a start with parallel spins.", "Band gap (rev-vdW-DF2): 3.30 eV, indirect, from the zone-boundary point k = (0.5, 0, 0) to Γ. The least direct gap is 3.34 eV, at the zone-boundary point k = (0.5, 0, 0). Here k is in the reciprocal axes of the conventional cell."]}, "run_times": {"this_calculation": ["The learned potential PET-MAD, first guess at the structure, which DFT may not use (42 atoms): 17 s on 4 vCPUs (AMD EPYC).", "VASP, rev-vdW-DF2 single point, 2 runs (42 atoms): 5.7 min (12 k-points, spin-polarised, light settings) and 7.1 min (36 k-points) on 32 vCPUs.", "The learned potential PET-OMat, finite-difference Hessian to precondition DFT's relaxation (42 atoms): 12 s on 4 vCPUs (Intel Xeon).", "VASP, rev-vdW-DF2 relaxation (42 atoms, 12 k-points, 10 steps): 31 min on 32 vCPUs (AMD EPYC).", "VASP, rev-vdW-DF2 single point with band energies (42 atoms, 20 k-points, bands at 56 k-points): 25 min on 32 vCPUs (AMD EPYC).", "Together these used 37 vCPU-hours."]}}